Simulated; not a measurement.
{"material": "amorphous Hf₀.₉Al₀.₁O₁.₉₅ on monolayer WS₂", "family": "amorphous insulators on monolayer channels", "design": {"channel": "WS2", "host": "Hf", "guest": "Al", "share": 0.1, "nitrogen": 0}, "what": "one cell of amorphous Hf₀.₉Al₀.₁O₁.₉₅", "formula": "Al4Hf31O68", "method": "Quenched from the melt with the learned potential PET-MAD, which also gave the vibrations, and relaxed with its cell in r²SCAN (our DFT code). The gap with vibrations is from one snapshot, so its difference from the gap at rest is noisy. A gap is at Γ. It passes over one filled level for every 20 anions, and up to as many empty ones that are spread over fewer than ten atoms. The optical permittivity is from r²SCAN in VASP.", "check_against_measurements": {"summary": "This method failed its check, against 20 barriers for holes by photoemission on MoS₂ and WS₂ of one or more layers. A change of insulator was 1.31 eV off (root mean square), where 0.5 was allowed and predicting no change gives 1.28. The values were 1.0 eV off, and the worst, one each of TiO₂ and ZnO, 2.5 eV. Three changes of channel on silica were 0.95 eV off, against 0.57. Six conduction edges by internal photoemission were from 0.4 eV too low to 1.4 eV too high. These figures are from before hydrogen was tethered to the anions in the melt. The channel's gap, which the barrier for electrons subtracts, is unchecked, as are the density, the permittivity and the bonds.", "properties": {}}, "caveats": ["By our own rule, a cell is partly crystallised if its cations' strongest Bragg peak is over half a perfect crystal's. Glassy ones have 0.15 to 0.4 of it, and some lie between.", "The hybrid's gaps of these glasses can miss those of real films by about 2 eV either way. Silica's is 9.9 eV against a measured 8.9 (Afanas'ev and Stesmans, 2000)."], "quench_ps": 13.8, "partly_crystallised": false, "density_g_cm3": 8.36, "optical_permittivity_zz": 3.941, "gap_ev": {"r2scan": 4.482, "hse06": 5.574, "dielectric_dependent_pbe0": 6.365, "dielectric_dependent_pbe0_with_vibrations": 5.852}, "cations": {"Al": {"anions_around": 4.5, "median_bond_angstrom": 1.798}, "Hf": {"anions_around": 6.258, "median_bond_angstrom": 2.099}}, "largest_force_left_ev_angstrom": 0.03, "structure_from_learned_potential": {"lattice_angstrom": [[11.001, 0.0, 0.0], [0.0, 11.001, 0.0], [0.0, 0.0, 11.001]], "sites_fractional": [["Al", 0.454, 0.604, 0.7594], ["Hf", 0.9409, 0.3772, 0.2765], ["O", 0.7146, 0.5942, 0.8305], ["O", 0.8869, 0.5205, 0.1633], ["O", 0.3893, 0.0822, 0.1638], ["O", 0.5846, 0.9384, 0.7802], ["O", 0.6204, 0.4276, 0.5266], ["Hf", 0.283, 0.1549, 0.57], ["O", 0.275, 0.3036, 0.8894], ["O", 0.4117, 0.32, 0.1066], ["Al", 0.7361, 0.8273, 0.0999], ["O", 0.306, 0.0605, 0.7306], ["Hf", 0.9839, 0.465, 0.5649], ["O", 0.5554, 0.7374, 0.4415], ["Hf", 0.9692, 0.1359, 0.5334], ["Hf", 0.0485, 0.7981, 0.0431], ["Hf", 0.4417, 0.111, 0.3347], ["O", 0.6879, 0.6867, 0.0297], ["O", 0.4688, 0.5427, 0.0233], ["O", 0.7098, 0.3727, 0.8619], ["Hf", 0.4059, 0.8981, 0.1345], ["O", 0.7093, 0.7373, 0.2506], ["Hf", 0.1126, 0.0067, 0.7929], ["O", 0.694, 0.9723, 0.5393], ["O", 0.9302, 0.2118, 0.1728], ["Hf", 0.9295, 0.7738, 0.6098], ["O", 0.9866, 0.1583, 0.8935], ["O", 0.8928, 0.7982, 0.1416], ["O", 0.1227, 0.5762, 0.5107], ["O", 0.9089, 0.5204, 0.393], ["O", 0.5269, 0.9417, 0.3239], ["Al", 0.6376, 0.3682, 0.3758], ["O", 0.2876, 0.2057, 0.3782], ["Hf", 0.8063, 0.5238, 0.9802], ["O", 0.5901, 0.9071, 0.1015], ["Hf", 0.6164, 0.0493, 0.9707], ["Hf", 0.4145, 0.8518, 0.4474], ["O", 0.8515, 0.595, 0.6103], ["O", 0.348, 0.3044, 0.6192], ["O", 0.4049, 0.0353, 0.5031], ["O", 0.8661, 0.7888, 0.4315], ["Hf", 0.2055, 0.5772, 0.3459], ["Hf", 0.6634, 0.7686, 0.8514], ["O", 0.0734, 0.9571, 0.1614], ["O", 0.2553, 0.8128, 0.057], ["O", 0.0319, 0.0373, 0.4016], ["Hf", 0.0549, 0.1156, 0.0637], ["O", 0.5821, 0.5112, 0.3197], ["O", 0.4374, 0.718, 0.1723], ["O", 0.5067, 0.199, 0.9246], ["O", 0.9517, 0.9577, 0.6648], ["O", 0.3487, 0.571, 0.6372], ["Hf", 0.2168, 0.7144, 0.6228], ["O", 0.273, 0.5264, 0.1757], ["Hf", 0.5797, 0.6033, 0.1615], ["Hf", 0.0612, 0.5614, 0.861], ["O", 0.7812, 0.8072, 0.714], ["O", 0.0171, 0.9153, 0.9179], ["O", 0.5415, 0.2491, 0.3462], ["Hf", 0.7114, 0.4911, 0.6807], ["O", 0.9807, 0.3041, 0.4641], ["O", 0.2639, 0.5759, 0.854], ["Hf", 0.3074, 0.6343, 0.0353], ["O", 0.2911, 0.9087, 0.3109], ["O", 0.6667, 0.4494, 0.0838], ["O", 0.1216, 0.6263, 0.0225], ["O", 0.4226, 0.9821, 0.9602], ["O", 0.9249, 0.6641, 0.9333], ["Hf", 0.1119, 0.894, 0.3356], ["Hf", 0.3944, 0.9112, 0.7861], ["Hf", 0.7574, 0.9953, 0.7048], ["O", 0.1865, 0.2267, 0.1246], ["O", 0.7491, 0.8993, 0.9496], ["O", 0.685, 0.1529, 0.0964], ["O", 0.3169, 0.6949, 0.4368], ["O", 0.775, 0.0196, 0.2934], ["O", 0.1061, 0.4386, 0.7131], ["O", 0.8317, 0.1583, 0.6488], ["O", 0.0755, 0.7147, 0.278], ["O", 0.1105, 0.1439, 0.6413], ["O", 0.119, 0.4123, 0.2949], ["Hf", 0.2883, 0.4087, 0.7517], ["Hf", 0.3372, 0.1724, 0.9989], ["Al", 0.7784, 0.1623, 0.2212], ["Hf", 0.8531, 0.259, 0.8169], ["O", 0.7348, 0.119, 0.8451], ["O", 0.1113, 0.8243, 0.5178], ["O", 0.0536, 0.6824, 0.7151], ["O", 0.3808, 0.8184, 0.624], ["O", 0.4754, 0.4504, 0.8058], ["O", 0.3482, 0.464, 0.3874], ["Hf", 0.8877, 0.6705, 0.283], ["Hf", 0.7, 0.887, 0.3838], ["O", 0.861, 0.3786, 0.6748], ["O", 0.4719, 0.736, 0.8514], ["Hf", 0.2881, 0.3428, 0.2402], ["O", 0.5725, 0.6176, 0.6491], ["Hf", 0.5398, 0.3774, 0.967], ["Hf", 0.4863, 0.5692, 0.4834], ["O", 0.1949, 0.0653, 0.9486], ["O", 0.943, 0.422, 0.9098], ["O", 0.7706, 0.3006, 0.3151], ["O", 0.2132, 0.8491, 0.7735]]}, "structure_after_r2scan": {"lattice_angstrom": [[10.897, 0.054, -0.37], [0.054, 11.085, -0.039], [-0.37, -0.039, 11.077]], "sites_fractional": [["Al", 0.4802, 0.5992, 0.76], ["Hf", 0.9438, 0.3841, 0.2726], ["O", 0.6555, 0.5789, 0.8195], ["O", 0.8843, 0.5212, 0.1546], ["O", 0.3781, 0.0739, 0.1744], ["O", 0.5912, 0.9409, 0.7845], ["O", 0.6353, 0.4287, 0.5074], ["Hf", 0.2473, 0.1455, 0.5603], ["O", 0.3267, 0.3033, 0.8929], ["O", 0.4173, 0.3211, 0.1231], ["Al", 0.7431, 0.8142, 0.0966], ["O", 0.2996, 0.0614, 0.7262], ["Hf", 0.9812, 0.4577, 0.5608], ["O", 0.574, 0.7443, 0.4267], ["Hf", 0.9445, 0.1217, 0.517], ["Hf", 0.0601, 0.8308, 0.0492], ["Hf", 0.4381, 0.1163, 0.3456], ["O", 0.6914, 0.6762, 0.024], ["O", 0.4486, 0.5439, 0.0133], ["O", 0.7089, 0.3651, 0.8507], ["Hf", 0.4209, 0.8969, 0.1398], ["O", 0.716, 0.7344, 0.242], ["Hf", 0.1219, 0.0208, 0.7989], ["O", 0.6497, 0.9545, 0.5299], ["O", 0.9518, 0.2136, 0.189], ["Hf", 0.9256, 0.7708, 0.604], ["O", 0.9922, 0.1672, 0.8943], ["O", 0.9032, 0.8003, 0.1408], ["O", 0.1228, 0.5772, 0.5187], ["O", 0.909, 0.5232, 0.3882], ["O", 0.5241, 0.9453, 0.3169], ["Al", 0.6458, 0.3631, 0.3616], ["O", 0.2921, 0.2203, 0.3694], ["Hf", 0.7907, 0.5079, 0.9675], ["O", 0.6043, 0.9012, 0.1079], ["Hf", 0.6386, 0.039, 0.9727], ["Hf", 0.4297, 0.8569, 0.4594], ["O", 0.8473, 0.5932, 0.6058], ["O", 0.2802, 0.3065, 0.6138], ["O", 0.3941, 0.0413, 0.5029], ["O", 0.8614, 0.785, 0.4253], ["Hf", 0.2049, 0.583, 0.3635], ["Hf", 0.6843, 0.7617, 0.8442], ["O", 0.0764, 0.9767, 0.1733], ["O", 0.2547, 0.8203, 0.0642], ["O", 0.1046, 0.0609, 0.4363], ["Hf", 0.0598, 0.1317, 0.0649], ["O", 0.5916, 0.5053, 0.299], ["O", 0.441, 0.7142, 0.1707], ["O", 0.5325, 0.1922, 0.9623], ["O", 0.9212, 0.9563, 0.6242], ["O", 0.3228, 0.5904, 0.6962], ["Hf", 0.2173, 0.7281, 0.6347], ["O", 0.2556, 0.5368, 0.1843], ["Hf", 0.5794, 0.5991, 0.1425], ["Hf", 0.0386, 0.5636, 0.8568], ["O", 0.7772, 0.8089, 0.7027], ["O", 0.0166, 0.925, 0.9091], ["O", 0.5604, 0.2347, 0.356], ["Hf", 0.7108, 0.4907, 0.6675], ["O", 0.9738, 0.2972, 0.4644], ["O", 0.2238, 0.5321, 0.8988], ["Hf", 0.2854, 0.6328, 0.0451], ["O", 0.2938, 0.8933, 0.3243], ["O", 0.6536, 0.4425, 0.0681], ["O", 0.0894, 0.658, 0.0138], ["O", 0.4332, 0.983, 0.9668], ["O", 0.8698, 0.6456, 0.8812], ["Hf", 0.1204, 0.9047, 0.3472], ["Hf", 0.4019, 0.9136, 0.7914], ["Hf", 0.7431, 0.9959, 0.687], ["O", 0.1903, 0.2448, 0.1137], ["O", 0.76, 0.8864, 0.9549], ["O", 0.7383, 0.1012, 0.111], ["O", 0.3375, 0.6899, 0.4505], ["O", 0.8251, 0.0474, 0.3634], ["O", 0.0892, 0.4447, 0.7176], ["O", 0.8145, 0.1585, 0.6356], ["O", 0.0829, 0.7199, 0.2901], ["O", 0.0827, 0.1364, 0.6537], ["O", 0.1209, 0.4188, 0.3078], ["Hf", 0.2782, 0.4156, 0.7569], ["Hf", 0.352, 0.1704, 0.0151], ["Al", 0.8088, 0.1549, 0.2411], ["Hf", 0.8507, 0.2555, 0.8056], ["O", 0.7452, 0.1094, 0.8411], ["O", 0.1026, 0.8251, 0.5173], ["O", 0.0551, 0.6936, 0.7195], ["O", 0.3794, 0.8327, 0.6257], ["O", 0.4703, 0.4406, 0.7875], ["O", 0.3596, 0.4684, 0.3864], ["Hf", 0.8965, 0.6703, 0.2763], ["Hf", 0.6991, 0.8823, 0.3778], ["O", 0.8575, 0.3774, 0.6674], ["O", 0.4869, 0.7419, 0.8384], ["Hf", 0.2876, 0.3528, 0.2409], ["O", 0.5533, 0.6037, 0.6211], ["Hf", 0.5173, 0.3741, 0.9536], ["Hf", 0.5034, 0.5732, 0.4482], ["O", 0.2025, 0.0722, 0.9566], ["O", 0.9396, 0.4167, 0.9151], ["O", 0.7757, 0.3036, 0.298], ["O", 0.22, 0.8542, 0.7831]]}, "run_times": ["r²SCAN and HSE06 on the channel in our DFT code, 2 runs (3 to 12 atoms): 22 to 28 s each on 16 vCPUs (AMD EPYC, Intel Xeon).", "melt, quench and vibrations of the glass with PET-MAD, 6 runs (103 atoms): 2,058 to 2,235 s each on 4 vCPUs (AMD EPYC).", "r²SCAN relaxation of the glass in our DFT code, 6 runs (103 atoms): 117 to 565 s each on 16 vCPUs (AMD EPYC, Intel Xeon).", "levels of the glass in our DFT code, once with HSE06 and twice with dielectric-dependent PBE0, 6 runs (103 atoms): 446 to 1,844 s each on 16 vCPUs (AMD EPYC, Intel Xeon).", "melt and quench of the film with PET-MAD, 16 runs (124 atoms): 1,739 to 2,379 s each on 4 vCPUs (AMD EPYC).", "relaxation of the sheet on the film with PET-MAD and D3, 16 runs (160 atoms): 308 to 636 s each on 4 vCPUs (AMD EPYC, Intel Xeon).", "r²SCAN+rVV10 relaxation of the stack in our DFT code, 16 runs (160 atoms): 86 to 168 s each on 16 vCPUs (AMD EPYC, Intel Xeon)."]}